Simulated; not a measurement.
{"formula": "Ca4As3", "space_group": "Pbam", "property": "point defect", "of": {"defect": "N on As's site", "site": ["As", "8i", 0.1631, 0.1763, 0.2335]}, "method": {"name": "HSE06 supercell at one k-point, with the atoms held where r²SCAN+rVV10 left them after a search in PBEsol, and corrected for its size", "program": "VASP 6.6.1, with our DFT code for the band gap and the permittivities, and pydefect 0.10.1 for the correction"}, "notes": ["An electron that might trap itself beside it wasn't sought. Only the nearest neighbours are listed, so longer bonds may be left out."], "caution": "The crystal's structure or ground state is in some doubt; see the notes after the results.", "structure": {"cell": {"a": 11.48, "b": 12.018, "c": 10.346}, "sites": [["Ca", "4e", 0, 0, 0.1852], ["Ca", "4g", 0.1014, 0.2929, 0], ["Ca", "4g", 0.2261, 0.5766, 0], ["Ca", "4h", 0.1247, 0.1365, 0.5], ["Ca", "8i", 0.0938, 0.7357, 0.2725], ["Ca", "8i", 0.1762, 0.4338, 0.3235], ["As", "4f", 0, 0.5, 0.1218], ["As", "4g", 0.1394, 0.8571, 0], ["As", "4h", 0.0388, 0.5975, 0.5], ["As", "4h", 0.1354, 0.8864, 0.5], ["As", "8i", 0.1631, 0.1763, 0.2335]], "relaxed_in": "r²SCAN+rVV10", "starting_structure": "a measured one from the Crystallography Open Database"}, "values": {"host_band_gap_eV": 1.13, "stable_charges": [2, 0], "transition_levels": [{"charges": "+2/0", "above_valence_band_eV": 0.31, "below_conduction_band_eV": 0.82}]}, "ground_state": {"method": "r²SCAN+rVV10", "program": "our DFT code", "energy_above_hull_meV_per_atom": 0, "magnetic_order": "none"}, "notes_on_the_results": {"notes": ["Charges from +2 to −2 were calculated, in a supercell of 56 atoms whose images lie 10.3 Å apart. There, at one mean-value k-point, away from Γ, VASP relaxed 20 defect structures with PBEsol, and then, with r²SCAN+rVV10, the best at each charge that the defect held. A relaxation stops, often at its first step in the second functional, once it is predicted to gain under 4 meV more in the first or 8 meV in the second, and that gain is counted. One that runs out of steps may have up to 50 meV left. The size correction (after Kumagai and Oba) uses a static permittivity of 18 to 24 by axis. Of three sites it is on the one that is lowest at a charge of 0, by 0.24 and 0.60 eV in PBEsol. Its other charges were started only there, and on another site its levels may differ. Of the five sites that As has, only three were calculated.", "VASP then ran HSE06 on four of the defect's structures and on the perfect cell, with the atoms held. Those are the states that were stable in r²SCAN or might become so, and the hybrid hasn't tested any other charge. The valence-band top is the perfect cell's highest level, moved by r²SCAN's step from its k-point to the true top, and the gap of 1.1 eV is HSE06's by our DFT code.", "As the Fermi level rises through the gap, the defect's charge goes from +2 to 0. (+2/0) lies 0.31 eV above the valence-band top and 0.82 eV below the conduction-band bottom. It takes more than one electron at once (negative U), and there the charge +1 lies 0.14 eV higher. No negative state was found to be stable in the gap (though the crossing (0/−1) lies only 0.02 eV inside the conduction band).", "Counting from the valence-band top, the study from r²SCAN+rVV10's energies, in the same gap, has (+2/0) at 0.22 eV; (0/−1) at 1.05 eV.", "At a charge of 0, it has 5 Ca at 2.39 to 2.60 Å, where As had 7 Ca at 2.83 to 3.24 Å (of which 3 Ca are now 3.35 to 4.39 Å away), and lies 0.9 Å off the site. At a charge of +2, it has 5 Ca at 2.39 to 2.56 Å, where As had 7 Ca at 2.83 to 3.24 Å (of which 3 Ca are now 3.37 to 4.42 Å away), and lies 0.9 Å off the site, and 2 As atoms have moved 0.7 to 0.8 Å off their sites.", "The remaining notes are on the crystal's structure and ground state.", "An estimate puts this formula's other structure higher. It rests on a stored DFT result in ABINIT's r²SCAN, shifted by a fit to the scale of our DFT code's r²SCAN+rVV10. Only the shift depends on a structure that a learned potential relaxed.", "At its size, the gap in r²SCAN+rVV10 is typically 20 to 40% too narrow, by our tests, and can be under half the real one."], "on_the_method": {"known_error": "This sort of defect wasn't checked systematically, but donors' levels deeper than 0.1 eV were 0.3 eV from measured ones on average, and anion vacancies' 0.5 eV."}}, "run_times": {"this_property": ["Our DFT code, r²SCAN single point (56 atoms, 8 k-points): 45 s on 4 vCPUs (AMD EPYC).", "Our DFT code, r²SCAN single point (56 atoms, 36 k-points): 40 s on 16 vCPUs (AMD EPYC).", "Our DFT code, r²SCAN single point with band energies, 2 runs (56 atoms, 3×3×3 k-mesh): 30 s (bands at 8 k-points) and 70 s (bands at 42 k-points) on 16 vCPUs (AMD EPYC).", "Our DFT code, r²SCAN single point with band energies (56 atoms, 3×3×3 k-mesh, bands at 4 k-points): 80 s on 4 vCPUs (Intel Xeon 6975P-C).", "Our DFT code, HSE06 single point with band energies (56 atoms, 4 k-points, bands at 1 k-point): 35 min on 32 vCPUs (Intel Xeon).", "Our DFT code, r²SCAN DFPT Γ-point phonons, permittivity and Born charges with their ground state (56 atoms, 3×3×3 k-mesh, further k-points of its own for the field's response): 28 s on one H100 GPU.", "pydefect, finite-size charge corrections, 32 runs: 2 to 5 s each on 4 vCPUs, summing to 89 s.", "Its runs, timed or not, include those on the perfect crystal, and the semilocal search for the defect's structures."]}}